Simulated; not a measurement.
{"series": "added H (1 for each (1×1) cell), on bare B2 (110) faces of the class: metal", "what_changes": "the material, and with it the slab's cell and thickness", "about": "These values are gathered from the members' own records, and the series may have further members that aren't given here. A pair of members is compared in the methods that have both. The methods disagree on it if two put it in opposite orders, each by more than any stated margin, and it's otherwise too close to tell if one is within that margin. Signs are counted likewise. A percentage is null where the mean size is within the margin. Agreement between methods doesn't show that they're right.", "quantities": [{"quantity": "the mean energy of 1/2 H₂(g) → H(surface), in eV", "methods_and_checks": ["r²SCAN+rVV10, on the lowest structures that a search on learned potentials and DFT's relaxations found. A mean or a change counts from the starting surface. RPBE and rev-vdW-DF2 are single points on the r²SCAN+rVV10 structures and lattice, and of those only rev-vdW-DF2 has dispersion. The cell keeps the untreated lattice, so a modified layer can be strained. Energies have no zero-point, thermal or spin–orbit terms, and none is a barrier. Against measurements, r²SCAN+rVV10 overbound atoms on metals by a mean 12% of their bonds (28% for halogens), where RPBE erred by 5%, and its shifts of levels were off by 38%. Both missed our marks."], "members": [{"member": "bare NiAl(110), at 8.7 per nm²", "note": "The added atoms lie on the surface, and break none of its back bonds.", "r²SCAN+rVV10": -0.37, "RPBE": -0.11, "rev-vdW-DF2": -0.23}, {"member": "bare RuAl(110), at 8.0 per nm²", "note": "The added atoms lie on the surface, and break none of its back bonds. Its own record lists a doubt.", "r²SCAN+rVV10": -0.84, "RPBE": -0.58, "rev-vdW-DF2": -0.71}], "agreement": {"margin": 0.03, "all methods": {"on_each_member's_sign": {"agree": 2, "disagree": 0}, "on_each_pair's_order": {"agree": 1, "disagree": 0}}, "RPBE against r²SCAN+rVV10": {"on_each_member's_sign": {"agree": 2, "disagree": 0}, "on_each_pair's_order": {"agree": 1, "disagree": 0}, "mean_difference": 0.26, "mean_absolute_difference_as_percent_of_the_mean_size": 43.0, "mean_absolute_difference_in_changes_between_members_as_percent_of_their_mean_size": 0.0}, "rev-vdW-DF2 against r²SCAN+rVV10": {"on_each_member's_sign": {"agree": 2, "disagree": 0}, "on_each_pair's_order": {"agree": 1, "disagree": 0}, "mean_difference": 0.135, "mean_absolute_difference_as_percent_of_the_mean_size": 22.3, "mean_absolute_difference_in_changes_between_members_as_percent_of_their_mean_size": 2.1}}}, {"quantity": "the change of the work function, in eV", "methods_and_checks": ["r²SCAN+rVV10, on the lowest structures that a search on learned potentials and DFT's relaxations found. A mean or a change counts from the starting surface. RPBE and rev-vdW-DF2 are single points on the r²SCAN+rVV10 structures and lattice, and of those only rev-vdW-DF2 has dispersion. The cell keeps the untreated lattice, so a modified layer can be strained. Energies have no zero-point, thermal or spin–orbit terms, and none is a barrier. Against measurements, r²SCAN+rVV10 overbound atoms on metals by a mean 12% of their bonds (28% for halogens), where RPBE erred by 5%, and its shifts of levels were off by 38%. Both missed our marks."], "members": [{"member": "bare NiAl(110), at 8.7 per nm²", "r²SCAN+rVV10": -0.55, "RPBE": -0.48, "rev-vdW-DF2": -0.45}, {"member": "bare RuAl(110), at 8.0 per nm²", "note": "Its own record lists a doubt.", "r²SCAN+rVV10": 0.09, "RPBE": 0.13, "rev-vdW-DF2": 0.12}], "agreement": {"margin": 0.03, "all methods": {"on_each_member's_sign": {"agree": 2, "disagree": 0}, "on_each_pair's_order": {"agree": 1, "disagree": 0}}, "RPBE against r²SCAN+rVV10": {"on_each_member's_sign": {"agree": 2, "disagree": 0}, "on_each_pair's_order": {"agree": 1, "disagree": 0}, "mean_difference": 0.055, "mean_absolute_difference_as_percent_of_the_mean_size": 17.2, "mean_absolute_difference_in_changes_between_members_as_percent_of_their_mean_size": 4.7}, "rev-vdW-DF2 against r²SCAN+rVV10": {"on_each_member's_sign": {"agree": 2, "disagree": 0}, "on_each_pair's_order": {"agree": 1, "disagree": 0}, "mean_difference": 0.065, "mean_absolute_difference_as_percent_of_the_mean_size": 20.3, "mean_absolute_difference_in_changes_between_members_as_percent_of_their_mean_size": 10.9}}}]}